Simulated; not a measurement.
{"material": "amorphous Si₄₆Li₂₃Ti₁₉Al₁₂ oxide", "family": "silicate glasses and oxynitrides", "design": {"base": "Si", "second": "Ti", "second_percent": 19, "third": "Li", "third_percent": 23, "fourth": "Al", "fourth_percent": 12, "nitrogen": 0}, "nominal_atomic_percent": {"Al": 4.62, "Li": 8.86, "O": 61.46, "Si": 17.73, "Ti": 7.32}, "method": "The learned potential PET-MAD-S 1.6 cooled 6 melts of about 101 atoms (starting temperature 3900 to 4500 K) at 110 to 120 K/ps, with its pressure corrected to DFT's, to 45% of their starting temperature, and then to 300 K in a few ps. r²SCAN+rVV10 then relaxed each glass's atoms and volume at 0 K. Springs kept the hot anions from pairing. So fast a quench leaves more disorder than a real glass has, and the composition may really crystallise or unmix. VASP then calculated the cells in r²SCAN+rVV10 at one k-point, without spin. A cell counts as relaxed if no force is over 0.15 eV/Å. A learned potential proposes how the ions follow a strain or a field, and directions in which it slides are pinned. That can leave one cell's modulus a fifth too high. The moduli are Voigt's averages, an upper bound. Neighbours are counted within 1.32 times the cation's usual distance to its three nearest anions, and their means are over the cations. The mean bond length averages each kind of bond's median. The formation energy is from the elements' crystals and molecules, whose runs had their own cutoff and k-meshes, with no correction. The electrons' responses are plain r²SCAN's. The spectrum is of independent electrons on a finer mesh, with the empty bands raised by HSE06's shift. Tauc's line is fitted where α is 30,000 to 200,000 per cm, and no gap is given where it ends well below the cells' lowest transitions. The index is at 633 nm, from ε∞ in a finite field, with that spectrum's dispersion.", "check_against_measurements": {"summary": "Against measurements on dense films and bulk glasses of oxides and oxynitrides, this method's mean error, and its root-mean-square error in a change, were: density 1% low and 5% (45 cases); Young's modulus 18% low and 21% (29 cases); index 1% high and 3% (34 cases); dielectric constant κ 3% low and 37% (76 cases); Tauc gap 13% low and 23% (31 cases, and 1 with no value). Over amorphous materials of all sorts, they were 1% high and 2% for 50 bond lengths, and 1% high and 13% for 53 coordination numbers. No formation energy or thermal conductivity was compared.", "properties": {"density": {"bar": "met", "least_change_taken_as_resolved": "12%"}, "Young's modulus": {"bar": "missed, with an error in a change of 21% (23% among films), against a bar of 11% and 64% for predicting no change", "least_change_taken_as_resolved": "26%"}, "refractive index": {"bar": "missed, with an error in a change of 4.1% among films, against a bar of 3.5% and 19% for predicting no change", "least_change_taken_as_resolved": "7%"}, "dielectric constant κ": {"bar": "missed, with an error in a change of 37% (45% among films), against a bar of 15% and 90% for predicting no change", "least_change_taken_as_resolved": "57%"}, "Tauc gap": {"bar": "missed, with an error in a change of 23%, against a bar of 9% and 39% for predicting no change", "least_change_taken_as_resolved": "26%"}, "mean bond length": {"bar": "missed, with an error in a change of 2.7% among films, against a bar of 2% and 22% for predicting no change", "least_change_taken_as_resolved": "4%"}, "mean coordination number": {"bar": "missed, with an error in a change of 13% (15% among films), against a bar of 10% and 69% for predicting no change", "least_change_taken_as_resolved": "17%"}}}, "density_g_per_cm3": {"mean": 2.625, "standard_error": 0.039, "cells": 6}, "youngs_modulus_gpa": {"mean": 75.021, "standard_error": 3.211, "cells": 6}, "refractive_index": {"mean": 1.669, "standard_error": 0.018, "cells": 4}, "static_dielectric_constant": {"mean": 7.146, "standard_error": 0.421, "cells": 4}, "tauc_gap_ev": {"mean": 4.814, "standard_error": 0.092, "cells": 4}, "mean_coordination": {"mean": 4.175, "standard_error": 0.044, "cells": 6}, "mean_bond_length_angstrom": {"mean": 1.78, "standard_error": 0.007, "cells": 6}, "formation_energy_ev_per_atom": {"mean": -2.99, "standard_error": 0.002, "cells": 6}, "reuss_lower_bound_on_youngs_modulus_gpa": 68.503, "neighbours": {"Al": {"O": {"number": 4.179, "median_distance_angstrom": 1.763}}, "Li": {"O": {"number": 4.037, "median_distance_angstrom": 2.024}}, "O": {"Al": {"number": 0.314, "median_distance_angstrom": 1.763}, "Li": {"number": 0.584, "median_distance_angstrom": 2.024}, "Si": {"number": 1.158, "median_distance_angstrom": 1.624}, "Ti": {"number": 0.563, "median_distance_angstrom": 1.859}}, "Si": {"O": {"number": 4.0, "median_distance_angstrom": 1.624}}, "Ti": {"O": {"number": 4.773, "median_distance_angstrom": 1.859}}}, "spectrum": {"note": "Near and below the gap it includes the defect states that so fast a quench leaves.", "photon_energy_ev": [3.8, 4.3, 4.8, 5.3, 5.8, 6.3, 6.8, 7.3, 7.8], "epsilon_2": [0.001, 0.003, 0.016, 0.194, 0.896, 1.327, 1.377, 1.548, 1.682]}, "notes_on_the_results": {"remarks": ["HSE06's highest filled and lowest empty levels at Γ, which may be a defect's, lie 4.95, 3.33, 4.42, 4.89 eV apart in the cells. It puts the six levels on each side of the gap 1.30 eV further apart, on average, than r²SCAN does.", "Tauc's line is fitted to the cells' mean r²SCAN spectrum of independent electrons, raised by that much, where α is 30,000 to 200,000 cm⁻¹. α first reaches 10,000 cm⁻¹ at 5.05 eV and 100,000 cm⁻¹ at 5.70 eV.", "The cells' own indices are 1.615, 1.687, 1.687, 1.687, and those cells' mean density is 2.633 g/cm³."]}, "run_times": ["melt and quench on the learned potential PET-MAD-S 1.6 (with VASP's single points, to correct its pressure), 6 runs (97 to 104 atoms): 2,855 to 8,077 s each on 4 vCPUs (AMD EPYC, Intel Xeon).", "r²SCAN+rVV10 relaxation in VASP, 6 runs (97 to 104 atoms): 286 to 642 s each on 16 vCPUs (AMD EPYC).", "r²SCAN response to a field in VASP, 4 runs (101 to 104 atoms): 963 to 3,103 s each on 16 vCPUs (AMD EPYC, Intel Xeon).", "r²SCAN response to a field in VASP (again, by damped steps, as the Born charges had missed their sum rule), 2 runs (101 to 103 atoms): 1,546 to 1,547 s each on 16 vCPUs (AMD EPYC).", "r²SCAN+rVV10 force constants in VASP, 4 runs (101 to 104 atoms): 626 to 707 s each on 16 vCPUs (AMD EPYC).", "r²SCAN+rVV10 elastic constants in VASP, 6 runs (97 to 104 atoms): 686 to 1,657 s each on 16 vCPUs (AMD EPYC, Intel Xeon).", "HSE06 levels in VASP, 4 runs (101 to 104 atoms): 149 to 218 s each on 16 vCPUs (AMD EPYC).", "r²SCAN optical spectrum in VASP, 4 runs (101 to 104 atoms): 463 to 529 s each on 16 vCPUs (AMD EPYC, Intel Xeon)."]}